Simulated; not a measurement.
{"formula": "HfAu4Zn5", "space_group": "P4/mmm", "property": "optical response and colour of a metal", "method": {"name": "r²SCAN", "program": "dft", "known_error": "In our tests on 21 metals, its reflectance near 633 nm missed the measured one by 4 percentage points in the median, but by 19 to 28 in copper, TiN and AuAl₂, and in an earlier test by 38 in VN."}, "notes": ["The spectrum is that of independent particles, without local fields or spin–orbit coupling. The free electrons' damping isn't calculated, but taken as 0.1 eV. The transitions between bands are smeared by 0.1 eV, and their lifetimes, which would smooth peaks and dips, are left out.", "A reflectance is a flat surface's at normal incidence, and the colour is that of its mirror reflection in daylight. They and ε are means over polarisations. The film is free-standing and has that mean ε, and the sunlight is AM1.5G. The sphere is far smaller than the wavelength, and a value for a range is a mean over photon energy.", "r²SCAN puts the filled d bands of Au too high, so any transitions from them begin too low, in a true metal by some tenths of an eV.", "The lowest plasmon is taken as the first energy at which ε₁ rises through zero with an ε₂ under 2, or under 5 if that zero is sharp. The strongest peak of energy loss can lie far higher. Over 8 eV ε₁ often grazes zero, so the plasmon can be many eV wide, and another zero could have counted. Its energy hasn't been tested against measurement."], "structure": {"cell": {"a": 3.156, "c": 16.081}, "sites": [["Hf", "1a", 0, 0, 0], ["Au", "2g", 0, 0, 0.2076], ["Au", "2g", 0, 0, 0.4023], ["Zn", "1d", 0.5, 0.5, 0.5], ["Zn", "2h", 0.5, 0.5, 0.1138], ["Zn", "2h", 0.5, 0.5, 0.3054]], "relaxed_in": "r²SCAN", "starting_structure": "a calculated one from the Alexandria database"}, "values": {"unscreened_plasma_energy_of_free_electrons_eV": 6.53, "least_unscreened_plasma_energy_over_polarisations_eV": 6.07, "polarisation_of_plasmon_and_onset": "across c", "lowest_plasmon_eV": 12.3, "interband_onset_eV": null, "reflectance_percent": {"450 nm": 57, "550 nm": 63, "633 nm": 70, "650 nm": 71}, "permittivity_at_633_nm": {"ε1": -12, "ε2": 14}, "interband_ε2": {"0.5 eV": 92, "0.75 eV": 73, "1 eV": 45, "1.25 eV": 28, "1.5 eV": 17, "2 eV": 14, "3 eV": 13, "5 eV": 5.0}, "plasmonic_quality_−ε1/ε2_at_633_nm": 0.8, "colour_CIELAB": {"L*": 84, "a*": 2, "b*": 6, "C*": 6}, "sunlight_absorbed_by_an_opaque_piece_percent": 26, "daylight_through_a_10_nm_film_percent": 27, "width_of_hyperbolic_range_eV": 0.0, "absorption_of_a_small_sphere_in_water_um2_per_um3": {"400 to 700 nm": 18, "700 to 1350 nm": 2.8}, "mean_interband_ε2_from_800_to_2500_nm": 49}, "ground_state": {"method": "r²SCAN", "program": "dft", "energy_above_hull_meV_per_atom": 83, "magnetic_order": "none"}, "notes_on_the_results": {"notes": ["The free electrons' plasma energy is 6.53 eV (6.7 across c and 6.1 along c). The plasmon is given for light polarised across c, where the crystal conducts best. That polarisation's ε₁ first rises through zero at 7.99 eV, but with an ε₂ of 3.3 that is too damped to count as a plasmon. With such a loss a zero counts only if its width is under a fifth of its energy, and this one's width is more than that energy. The lowest zero that is sharp, or has little loss, is the plasmon at 12.30 eV.", "For light polarised across c, the ε₂ of the transitions between bands is already over 1 at 0.3 eV, the lowest energy that is looked at, so no onset is given. A clear window, in which it stays under 1 just above the plasmon, is looked for only where the plasmon lies under 5 eV.", "At 633 nm, depending on the polarisation, it reflects 67% across c and 76% along c, a contrast of 9 points.", "The absorption of a small sphere of it in water has no strong, clear peak between 0.5 and 5 eV, but rises to 99 μm² per μm³ by 5 eV. The sphere's plasmon needs ε₁ near −3.5 and a small ε₂."]}, "run_times": {"this_property": ["r²SCAN single point with independent-particle optics (10 atoms, 392 k-points, 138 bands, k·p interpolation between the k-points): 1.7 min on 4 vCPUs (AMD EPYC)."]}}